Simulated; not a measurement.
{"material": "amorphous SiO₂/largely crystalline HfO₂ with an oxide layer of 75% Tb and 25% Mg", "family": "dipole layers between amorphous silica and largely crystalline hafnia", "design": {"dopant": "Tb", "codopant": "Mg", "share": 25}, "added_cations_1e14_per_cm2": {"Mg": 1.81, "Tb": 5.44}, "method": "Learned potentials made this structure. NEP89 quenched the two films, and PET-MAD relaxed them, and then, with every mass set to 25 u, melted the middle of the stack at 5000 K, held it at 3200 K for 4.5 ps, cooled it to 1400 K in 9 ps and then to 100 K, and relaxed it. r²SCAN in our DFT code at 500 eV (PAW, Γ point, dipole correction) then relaxed it for up to 12 steps, towards 0.12 eV/Å. Atoms tagged 0 stayed where the potentials put them, and those tagged 2 moved as one body. The undoped stacks' and crystalline oxides' values were calculated beforehand in our DFT code, with the same PAW files. A threshold shift is the vacuum step of a blank, which is the same stack with a layer of HfO₂, less this stack's. The learned potential is poor for open 4f shells, so it melted Y in place of Tb, and only the DFT relaxation tells the two apart. There Tb is trivalent, with its 4f electrons held in the core, so their levels are left out of the gap.", "check_against_measurements": "This method missed its check: for six elements, differences between mean shifts were 0.32 V off, where 0.25 was allowed and predicting no change gives 0.44. That supports a large change's direction, and not its size. The other quantities are unchecked. No measured shift was compared for Tb.", "limits": "There is no silicon channel, gate metal or fixed charge, and the layer was put at the interface by hand. The potentials have no explicit long-range electrostatics. PET-MAD's energies favour large dipoles more than r²SCAN's do, so it probably exaggerates differences between layers. The slab's free faces can set its gap. The melt's height is fixed by an assumed volume for each oxide, which the added thickness mostly repeats.", "note": "This is one small glass. Its step scatters from glass to glass by 0.6 to 1.2 V, depending on the layer, so only the mean of many is a prediction. A state's shares are as our DFT code divides it among the atoms, and another division would give other shares.", "caution": "Some of these results are doubtful; see the notes after them.", "zero_of_the_shifts": "The blank only adds HfO₂ to HfO₂, which should shift nothing, yet its vacuum step lies 0.26 ± 0.05 V from that of the stack with no layer, for an unknown cause. So the zero of these shifts is unsure by about that much, and those from the blank were mostly more negative than the measured ones.", "threshold_shift_of_all_cells_V": {"mean": -0.389, "standard_error": 0.071, "cells": 128, "mean_from_the_stack_with_no_layer": -0.124}, "r2SCAN": {"vacuum_step_hafnia_less_silica_eV": -1.754, "slab_gap_eV": 4.108, "highest_filled_state_shares": {"O": 0.94, "Si": 0.04, "Hf": 0.0, "Mg": 0.01, "Tb": 0.0}, "lowest_empty_state_shares": {"O": 0.38, "Si": 0.0, "Hf": 0.61, "Mg": 0.0, "Tb": 0.01}, "threshold_shift_V": 0.162, "largest_force_left_eV_per_angstrom": 0.557, "dopants": {"Mg": {"effective_coordination_number": 3.59, "oxygen_bond_angstrom": 1.926, "share_of_its_oxygens_on_Si": 0.5, "share_of_its_oxygens_on_Hf": 0.62}, "Tb": {"effective_coordination_number": 4.91, "oxygen_bond_angstrom": 2.259, "share_of_its_oxygens_on_Si": 0.38, "share_of_its_oxygens_on_Hf": 0.77}}, "Si_O_Si_bridges": 42, "oxygens_on_one_Si": 12, "O_O_bonds": 0}, "structure_from_the_learned_potentials": {"cell_angstrom": [10.5, 10.5, 29.0], "elements": "O O O Si O Si O Si O O O Si Si O Si O Si O O Si O O O Si Si O O O Si Si O Si O Si O Si O Si O Si O O Si O Si O O O O Si O O O O O O O O O O Si O Si O Si O O O O O Si O O O O O Hf O Hf Hf Hf Hf O O O O Hf O O Hf O O Hf O O Hf O O Hf O O O Hf O O O O Hf O Hf Hf O O O Hf O Hf O Hf O Hf O O Hf O O O O O O O O O O Hf Hf O Hf O Hf O O Hf O O O Mg Mg Tb Tb Tb O O O Tb Tb O O O O Tb O O", "tags": "0001011001011100000101101101110001101010100110110100101011000011010100011111211122112121222222122211211121212212221112121112222121121121221221121111111111111111111", "positions_angstrom": [[5.747, 2.725, 7.655], [1.735, 3.892, 5.687], [0.318, 4.396, 7.833], [6.276, 3.074, 9.158], [6.294, 5.914, 7.516], [6.025, 5.27, 11.033], [1.616, 4.038, 10.36], [0.259, 4.372, 6.206], [9.318, 0.576, 5.425], [7.718, 9.988, 11.054], [5.131, 6.697, 5.42], [9.796, 1.571, 11.599], [0.82, 4.936, 9.301], [1.866, 1.591, 15.956], [8.843, 1.992, 6.085], [10.344, 5.91, 5.803], [7.461, 5.685, 8.618], [9.013, 8.357, 6.065], [1.593, 8.544, 7.789], [4.981, 7.909, 11.631], [6.5, 4.325, 5.464], [5.309, 8.679, 10.172], [10.374, 0.278, 12.381], [5.953, 2.95, 6.066], [1.609, 7.808, 9.208], [6.424, 8.115, 12.461], [3.918, 0.04, 8.652], [10.035, 5.559, 10.183], [10.192, 6.894, 11.111], [4.169, 8.933, 9.047], [9.634, 3.344, 5.595], [9.035, 6.769, 6.267], [1.346, 0.962, 8.458], [3.08, 1.906, 14.919], [4.808, 6.282, 11.454], [6.416, 5.857, 5.886], [0.526, 6.458, 12.457], [2.049, 9.017, 6.306], [6.665, 1.674, 9.864], [10.226, 0.905, 8.488], [6.945, 6.236, 10.04], [4.352, 7.884, 7.758], [3.193, 3.701, 6.415], [1.748, 6.233, 8.943], [7.855, 8.716, 12.044], [0.735, 9.336, 5.449], [2.894, 8.434, 9.919], [8.779, 7.508, 11.537], [9.304, 1.963, 7.654], [6.935, 0.929, 11.288], [8.743, 6.346, 7.84], [9.842, 10.011, 7.762], [3.572, 0.305, 14.672], [4.4, 3.028, 5.502], [5.731, 0.865, 12.277], [3.531, 5.275, 6.896], [5.37, 4.005, 10.172], [2.704, 2.844, 13.695], [7.236, 1.981, 5.75], [2.794, 10.474, 6.414], [9.833, 9.723, 6.161], [7.792, 6.409, 5.312], [9.887, 10.035, 13.732], [9.526, 0.657, 14.835], [3.943, 6.858, 6.522], [9.89, 1.245, 10.035], [7.516, 4.09, 8.934], [0.369, 8.061, 10.205], [2.828, 7.73, 5.709], [3.059, 2.506, 7.537], [2.815, 0.906, 7.767], [6.898, 4.734, 12.273], [9.03, 7.226, 15.792], [4.488, 2.286, 15.7], [3.588, 6.752, 18.442], [5.545, 0.019, 19.671], [0.469, 5.668, 23.258], [5.669, 5.102, 20.037], [9.914, 8.104, 17.477], [3.837, 1.07, 19.576], [2.22, 8.332, 22.153], [7.468, 5.669, 23.258], [4.407, 2.835, 19.135], [2.599, 9.18, 19.91], [7.47, 6.921, 21.674], [0.56, 10.044, 17.648], [9.218, 8.332, 22.156], [7.817, 3.179, 15.367], [7.467, 4.197, 21.87], [5.716, 3.081, 22.16], [0.468, 9.447, 21.87], [9.217, 4.521, 23.685], [7.47, 0.416, 23.264], [7.466, 1.67, 21.682], [5.962, 9.118, 17.507], [0.469, 0.416, 23.264], [5.723, 9.769, 23.686], [2.218, 4.519, 23.688], [5.152, 0.323, 16.333], [2.017, 4.665, 19.909], [7.471, 9.45, 21.867], [9.73, 2.452, 17.34], [7.368, 5.954, 19.552], [7.36, 4.926, 17.767], [5.713, 1.713, 23.636], [6.104, 9.808, 14.947], [2.217, 6.961, 23.626], [0.698, 9.987, 19.663], [5.718, 6.964, 23.628], [3.967, 5.668, 23.256], [0.385, 6.83, 14.582], [3.965, 4.195, 21.868], [9.216, 9.768, 23.688], [9.22, 1.711, 23.636], [3.516, 6.396, 16.238], [9.163, 9.829, 19.946], [7.287, 9.469, 19.127], [2.216, 1.709, 23.639], [0.414, 5.867, 19.72], [5.716, 4.523, 23.682], [4.245, 8.62, 18.65], [8.095, 7.592, 18.54], [3.668, 0.074, 17.759], [2.216, 3.078, 22.163], [0.468, 6.92, 21.673], [3.969, 6.921, 21.673], [2.221, 9.766, 23.683], [1.091, 7.696, 16.353], [9.221, 6.962, 23.63], [1.762, 1.262, 19.389], [8.44, 9.841, 17.245], [0.468, 1.668, 21.681], [6.583, 1.508, 17.072], [5.901, 8.019, 19.912], [9.216, 3.081, 22.162], [3.885, 4.83, 19.228], [3.965, 1.67, 21.681], [5.721, 8.332, 22.154], [10.445, 5.861, 17.815], [3.971, 0.416, 23.264], [3.973, 9.448, 21.87], [9.125, 5.156, 20.142], [8.48, 1.248, 16.408], [0.468, 4.196, 21.871], [3.732, 8.408, 16.485], [3.86, 4.611, 17.207], [1.002, 1.686, 17.63], [4.875, 10.069, 13.355], [5.849, 3.834, 16.512], [8.438, 3.745, 13.318], [1.999, 9.683, 15.906], [0.37, 7.896, 19.305], [9.949, 4.985, 14.513], [0.526, 8.992, 14.221], [9.224, 4.558, 16.627], [6.862, 7.969, 15.786], [10.341, 2.948, 12.268], [8.194, 1.818, 11.988], [2.206, 5.968, 14.725], [3.938, 8.596, 12.589], [1.593, 4.263, 12.514], [8.528, 9.169, 13.468], [5.442, 6.2, 15.708]]}, "structure_after_r2SCAN": {"cell_angstrom": [10.5, 10.5, 29.0], "elements": "O O O Si O Si O Si O O O Si Si O Si O Si O O Si O O O Si Si O O O Si Si O Si O Si O Si O Si O Si O O Si O Si O O O O Si O O O O O O O O O O Si O Si O Si O O O O O Si O O O O O Hf O Hf Hf Hf Hf O O O O Hf O O Hf O O Hf O O Hf O O Hf O O O Hf O O O O Hf O Hf Hf O O O Hf O Hf O Hf O Hf O O Hf O O O O O O O O O O Hf Hf O Hf O Hf O O Hf O O O Mg Mg Tb Tb Tb O O O Tb Tb O O O O Tb O O", "tags": "0001011001011100000101101101110001101010100110110100101011000011010100011111211122112121222222122211211121212212221112121112222121121121221221121111111111111111111", "positions_angstrom": [[5.747, 2.725, 7.655], [1.735, 3.892, 5.687], [0.318, 4.396, 7.833], [6.262, 3.09, 9.133], [6.294, 5.914, 7.516], [5.912, 5.277, 10.974], [1.498, 4.042, 10.36], [0.259, 4.372, 6.206], [9.318, 0.576, 5.425], [7.503, 9.943, 10.966], [5.131, 6.697, 5.42], [9.656, 1.568, 11.546], [0.756, 4.956, 9.295], [1.699, 1.776, 15.825], [8.843, 1.992, 6.085], [10.344, 5.91, 5.803], [7.461, 5.685, 8.618], [9.013, 8.357, 6.065], [1.593, 8.544, 7.789], [4.828, 7.86, 11.604], [6.5, 4.325, 5.464], [5.242, 8.653, 10.189], [10.177, 0.244, 12.314], [5.953, 2.95, 6.066], [1.562, 7.829, 9.206], [6.285, 7.992, 12.461], [3.918, 0.04, 8.652], [9.94, 5.598, 10.132], [10.064, 6.964, 11.01], [4.133, 8.93, 9.035], [9.634, 3.344, 5.595], [9.035, 6.769, 6.267], [1.346, 0.962, 8.458], [2.908, 1.996, 14.772], [4.657, 6.251, 11.367], [6.416, 5.857, 5.886], [0.385, 6.576, 12.362], [2.049, 9.017, 6.306], [6.644, 1.66, 9.76], [10.226, 0.905, 8.488], [6.87, 6.238, 10.013], [4.352, 7.884, 7.758], [3.193, 3.701, 6.415], [1.696, 6.252, 8.979], [7.65, 8.69, 11.958], [0.735, 9.336, 5.449], [2.849, 8.447, 9.916], [8.652, 7.563, 11.451], [9.304, 1.963, 7.654], [6.779, 0.909, 11.178], [8.743, 6.346, 7.84], [9.842, 10.011, 7.762], [3.256, 0.38, 14.474], [4.4, 3.028, 5.502], [5.517, 0.921, 12.085], [3.531, 5.275, 6.896], [5.317, 3.995, 10.116], [2.592, 2.904, 13.527], [7.236, 1.981, 5.75], [2.794, 10.474, 6.414], [9.833, 9.723, 6.161], [7.792, 6.409, 5.312], [9.591, 10.088, 13.655], [9.226, 0.777, 14.679], [3.943, 6.858, 6.522], [9.828, 1.236, 10.006], [7.516, 4.09, 8.934], [0.275, 8.12, 10.129], [2.828, 7.73, 5.709], [3.059, 2.506, 7.537], [2.815, 0.906, 7.767], [6.763, 4.771, 12.239], [8.804, 7.139, 15.603], [4.35, 2.278, 15.512], [3.161, 6.832, 18.356], [5.272, -0.294, 19.646], [0.197, 7.134, 22.976], [5.439, 4.907, 19.711], [9.635, 8.289, 17.069], [3.465, 1.179, 19.432], [1.948, 9.798, 21.872], [7.196, 7.134, 22.976], [4.072, 2.849, 18.6], [2.337, 9.648, 19.726], [7.198, 8.387, 21.393], [0.228, 10.292, 17.315], [8.946, 9.798, 21.874], [7.548, 3.107, 15.348], [7.195, 5.663, 21.589], [5.443, 4.547, 21.878], [0.196, 10.913, 21.589], [8.945, 5.986, 23.404], [7.198, 1.882, 22.982], [7.194, 3.136, 21.401], [5.735, 9.161, 17.215], [0.196, 1.881, 22.983], [5.451, 11.235, 23.404], [1.946, 5.984, 23.406], [4.916, 0.29, 16.158], [1.766, 4.826, 19.739], [7.199, 10.915, 21.585], [9.459, 2.572, 17.231], [7.068, 6.066, 19.274], [7.049, 5.08, 17.526], [5.441, 3.179, 23.355], [5.787, 9.939, 14.645], [1.944, 8.427, 23.344], [0.386, 10.117, 19.293], [5.446, 8.43, 23.346], [3.695, 7.134, 22.974], [0.157, 6.805, 14.413], [3.693, 5.661, 21.586], [8.944, 11.233, 23.407], [8.948, 3.177, 23.355], [3.152, 6.557, 16.047], [8.886, 9.99, 19.691], [7.071, 9.295, 18.794], [1.944, 3.174, 23.357], [0.231, 6.146, 19.36], [5.444, 5.989, 23.4], [4.014, 8.658, 18.522], [8.145, 7.594, 18.348], [3.536, 0.206, 17.692], [1.944, 4.544, 21.881], [0.196, 8.386, 21.391], [3.696, 8.387, 21.391], [1.949, 11.232, 23.402], [0.914, 7.705, 16.13], [8.949, 8.428, 23.348], [1.476, 1.467, 19.163], [8.193, 9.804, 16.964], [0.196, 3.134, 21.399], [6.367, 1.393, 17.047], [5.763, 7.666, 19.177], [8.944, 4.546, 21.88], [3.587, 4.892, 18.938], [3.693, 3.135, 21.399], [5.449, 9.798, 21.872], [10.59, 5.573, 17.552], [3.698, 1.882, 22.982], [3.701, 10.914, 21.588], [8.933, 5.355, 19.796], [8.258, 1.35, 16.308], [0.196, 5.661, 21.589], [3.388, 8.588, 16.454], [3.665, 4.791, 16.952], [0.786, 2.028, 17.447], [4.508, 10.227, 13.112], [5.558, 3.593, 16.723], [8.209, 3.649, 13.269], [1.727, 9.818, 15.723], [0.259, 8.085, 18.778], [9.737, 4.947, 14.344], [0.178, 9.047, 14.215], [8.946, 4.678, 16.476], [6.576, 8.028, 15.233], [10.158, 2.933, 12.24], [8.038, 1.752, 11.917], [1.946, 5.923, 14.514], [3.784, 8.568, 12.542], [1.391, 4.324, 12.495], [8.238, 9.202, 13.41], [4.972, 6.616, 15.355]]}, "notes_on_the_results": {"known_limit": "Where our DFT code holds a lanthanide's 4f shell in the core, it uses pslibrary's PAW files with an added f projector. That projector was set by agreement with VASP, so a repeat in VASP isn't wholly independent. "}, "run_times": ["melt and quench of 2 cells with the learned potential PET-MAD, 64 runs (163 atoms): 2,876 to 5,284 s each on 4 vCPUs (AMD EPYC, Intel Xeon).", "r²SCAN relaxation in our DFT code, 128 runs (163 atoms): 132 to 1,214 s each on 16 vCPUs (AMD EPYC, Intel Xeon).", "HSE06 single point in our DFT code, 4 runs (163 atoms): 536 to 1,090 s each on 16 vCPUs (AMD EPYC, Intel Xeon)."]}